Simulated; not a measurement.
{"formula": "Ag3(SO4)F", "space_group": "P-43m", "property": "spin–orbit splittings at the band edges", "method": {"name": "r²SCAN with spin–orbit coupling", "program": "dft", "known_error": "In our tests on 11 semiconductors with no atom heavier than tellurium, r²SCAN's split-off energies were typically 5% under the measured ones (in Carrier and Wei, arXiv:cond-mat/0403409), while its gaps are usually too narrow, and its spin splittings have had only one test against measurement (Sakano et al., arXiv:1205.3005)."}, "notes": ["The bands, and so the gap, were made self-consistent with spin–orbit coupling, with no atom moved.", "The remaining notes are on the crystal's structure and ground state.", "r²SCAN puts Cu's and Ag's filled d levels too high, so such a compound's gap is typically 0.8 to 1.5 eV too narrow, and can close."], "values": {"r²SCAN_gap_without_the_coupling_eV": 1.22, "r²SCAN_gap_with_the_coupling_eV": 1.19, "valence_top_at": "M", "conduction_bottom_at": "Γ", "valence_spin_splitting_meV": 0, "valence_spin_splitting_coefficient_α_eV_Å": "under 0.05", "conduction_spin_splitting_meV": 0, "conduction_spin_splitting_coefficient_α_eV_Å": "under 0.05"}, "structure": {"cell": {"a": 4.995}, "sites": [["Ag", "3c", 0, 0.5, 0.5], ["S", "1a", 0, 0, 0], ["O", "4e", 0.1717, 0.1717, 0.1717], ["F", "1b", 0.5, 0.5, 0.5]], "relaxed_in": "r²SCAN", "starting_structure": "a calculated one, made by putting other elements into a structure from the Materials Project or the Crystallography Open Database and relaxing it with the learned potential PET-OMat"}, "ground_state": {"method": "r²SCAN", "program": "dft", "energy_above_hull_meV_per_atom": 7, "magnetic_order": "none"}, "notes_on_the_results": {"notes": ["Without the coupling, the valence edge at M has three levels within 188 meV. With it, the second pair of levels there lies 157 meV lower than the first, and the third 197 meV lower. The closest fit to one threefold level has a split-off energy of 50 meV. That doesn't count as a value, since the fit misses one of the levels by 10 meV.", "Without the coupling, the conduction edge isn't a threefold level that lies clear of the other bands, so it gets no split-off energy.", "Spins at the valence edge: the band's two branches lie within 1 meV of each other. Near M they have no splitting that is linear in k, or one with a coefficient under 0.05 eV Å. The fit gives about 0.013, which is too small to be resolved here.", "Spins at the conduction edge: the band's two branches lie within 1 meV of each other. Near Γ they have no splitting that is linear in k, or one with a coefficient under 0.05 eV Å."]}, "run_times": {"this_property": ["r²SCAN+SOC single point with band energies (9 atoms, 5×5×5 k-mesh, with a search for the band edges over many further k-points): 12 s on 16 vCPUs (AMD EPYC)."]}}